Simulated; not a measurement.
{"formula": "Li2TiO3", "space_group": "C2/c", "property": "elastic stiffness", "method": {"name": "r²SCAN, from the stresses under strains of about 1% with the atoms relaxed, at 0 K", "program": "dft", "known_error": "In our tests of r²SCAN on semiconductors and insulators without moments, the bulk modulus was typically 6% from the measured one (167 crystals), and the shear modulus 4%, mostly too high (57)."}, "notes": ["The constants are the independent ones, in Voigt's notation, with x along a and y in the plane of a and b.", "The first three moduli are a polycrystal's, as Hill's means of Reuss's and Voigt's bounds, and they give the sound speeds and the Debye temperature. The hydrostatic bulk modulus is a single crystal's, in the limit of zero pressure. The minimum conductivity is Cahill's estimate of what vibrations alone would carry in the same solid fully disordered, at high temperature, and isn't the crystal's.", "An elastically stable crystal can still have unstable vibrations.", "The remaining notes are on the crystal's structure and ground state.", "In a wide-gap oxide of Ti, V, Nb, Ta, Mo or W, the gap in r²SCAN is typically 0 to 15% below the measured edge of absorption, by our tests."], "values": {"bulk_modulus_GPa": 119, "shear_modulus_GPa": 79.8, "young_modulus_GPa": 196, "poisson_ratio": 0.23, "elastically_stable": true, "elastic_constants_GPa": {"C11": 300, "C12": 84.0, "C13": 28.0, "C22": 294, "C23": 29.6, "C33": 222, "C44": 55.7, "C55": 54.7, "C66": 107, "C15": -22.0, "C25": 26.9, "C35": 1.5, "C46": 25.6}, "density_g_per_cm3": 3.46, "hydrostatic_bulk_modulus_GPa": 117, "bulk_modulus_bounds_GPa": [117, 122], "shear_modulus_bounds_GPa": [71.2, 88.5], "universal_anisotropy_index": 1.3, "bulk_over_shear_modulus": 1.5, "young_moduli_along_x_y_z_GPa": [257, 248, 218], "linear_compressibilities_along_x_y_z_per_TPa": [2.27, 2.39, 3.9], "longitudinal_sound_speed_km_per_s": 8.08, "transverse_sound_speed_km_per_s": 4.81, "mean_sound_speed_km_per_s": 5.32, "debye_temperature_K": 768, "minimum_lattice_thermal_conductivity_W_per_m_K": 2.3}, "measured": ["Measured: density 3.43 g/cm³.", "Measured: density 3.413 g/cm³ (β, ceramic, biphasic sample, nominal 20 mol% Li2TiO3 in Li4SiO4, XRD Rietveld refinement).", "Measured: density 3.411 g/cm³ (β, ceramic, biphasic sample, nominal 90 mol% Li2TiO3 in Li4SiO4, XRD Rietveld refinement)."], "structure": {"cell": {"a": 5.047, "b": 8.761, "c": 9.694, "beta": 100.23}, "sites": [["Li", "4c", 0.25, 0.25, 0], ["Li", "4e", 0, 0.5842, 0.25], ["Li", "8f", 0.2396, 0.4203, 0.4995], ["Ti", "4e", 0, 0.2494, 0.25], ["Ti", "4e", 0, 0.9172, 0.25], ["O", "8f", 0.1057, 0.0842, 0.1365], ["O", "8f", 0.1389, 0.406, 0.1341], ["O", "8f", 0.1401, 0.2371, 0.6364]], "relaxed_in": "r²SCAN", "starting_structure": "a measured one from the Crystallography Open Database"}, "ground_state": {"method": "r²SCAN", "program": "dft", "energy_above_hull_meV_per_atom": 0, "magnetic_order": "none"}, "run_times": {"this_property": ["r²SCAN relaxation in a fixed cell for the elastic constants, 9 runs (24 atoms, 108 k-points): from 20 s (2 steps) to 87 s (5 steps) on 4 vCPUs, summing to 7.7 min."]}}